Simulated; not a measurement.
{"formula": "YRuF6", "space_group": "C2/m", "property": "refractive index and optical absorption", "method": {"name": "r²SCAN by independent particles, moved to HSE06's gap, without excitons, local fields, phonons or spin–orbit coupling", "program": "dft", "known_error": "We have no test on magnets, and in our tests on 54 other crystals with direct gaps over 1.2 eV, it missed the refractive index measured below the gap by 3% on average."}, "notes": ["The onsets share the error of HSE06's gap. In our one test on a magnet of a 4d or 5d metal HSE06's gap was about 2 eV wider than the measured one, and in 44 magnetic insulators of 3d metals it missed by 0.7 eV on average.", "The remaining notes are on the crystal's structure and ground state.", "r²SCAN can choose the wrong magnetic order, or give one to a crystal that really has none."], "caution": "Some of these results are doubtful; see the notes after them.", "values": {"refractive_index_at_long_wavelengths": 1.5, "electronic_permittivity": 2.26, "refractive_index_at_589_nm": 1.52, "refractive_index_at_589_nm_by_polarisation": {"at 60° from a": 1.51, "at 25° from c": 1.52, "along b": 1.52}, "birefringence_at_long_wavelengths": 0.014, "birefringence_at_589_nm": 0.017, "abbe_number": null, "onset_of_direct_absorption_at_1_per_μm_eV": 2.81, "onset_above_band_gap_eV": 0.17, "onset_of_direct_absorption_at_10_per_μm_eV": 7.18, "direct_absorption_at_589_nm_per_μm": 0, "efficiency_of_an_ideal_solar_cell_0.5_μm_thick_by_direct_absorption_percent": 2.2}, "structure": {"cell": {"a": 9.781, "b": 5.869, "c": 5.658, "beta": 124.69}, "sites": [["Y", "2a", 0, 0, 0], ["Ru", "2d", 0, 0.5, 0.5], ["F", "4i", 0.2587, 0, 0.1564], ["F", "8j", 0.0505, 0.2619, 0.314]], "relaxed_in": "r²SCAN", "starting_structure": "a calculated one from the Alexandria database"}, "ground_state": {"method": "r²SCAN", "program": "dft", "energy_above_hull_meV_per_atom": 84, "magnetic_order": "antiferromagnetic", "kind_of_order_is_decided_in_this_method": false}, "notes_on_the_results": {"notes": ["Every transition is moved up by 1.87 eV, which makes the least direct gap 2.64 eV, as in HSE06. That is also its band gap.", "The transition across r²SCAN's least direct gap is forbidden or nearly so: its Kane energy 2|p|²/m is under 0.01 eV. No transition at that point up to 3.0 eV higher has a mean Kane energy of 1 eV.", "Some polarisation reaches 1 per μm at 2.75 eV, but from 2.87 to 4.13 eV none does, and only at 4.53 eV do they all. The first polarisation lies along b and the last at 54° from c, 90° apart. In between, the strongest absorption falls back to 0.00 per μm, at 3.48 eV.", "Up to 10 eV, the mean ε₂, smoothed, has a peak of 1.8 at 7.6 eV.", "The mean index rises by 0.0147 from 656 to 486 nm, for an Abbe number of 35.1, which doesn't count, since the crystal absorbs at or near those wavelengths.", "Sunlight (AM1.5G) offers 4.6 mA/cm² above the band gap of 2.64 eV, of which a film 500 nm thick on a mirror, with no reflection at its front, absorbs 1.1. With only the radiative loss of a perfect absorber with that gap, a film's efficiency would be 2.2%. That is as uncertain as the absorption near the edge.", "The shift exceeds the gap that it corrects, so the strength of the absorption near the edge is uncertain. Where that absorption is strong, the index is uncertain too, even at long wavelengths. In a magnet one shift for all transitions is crude, and those within an ion's own shell, which colour many such crystals, are missing.", "A weaker band lies below the main absorption, and the onset at 1 per μm may be either's.", "The remaining notes are on the crystal's structure and ground state.", "The crystal's relaxation began in space group Fm-3m with 8 atoms in the primitive cell, and didn't keep that symmetry.", "The magnetic order is undecided, since the lowest states are too close to rank with confidence.", "The gap depends on the order: in r²SCAN and on the same k-points, another state, with a net moment of 1.0 μB per formula unit, has a gap that is 0.08 eV narrower.", "Without a U, the gap in r²SCAN of a compound with moments on an open d shell can be several times too narrow.", "The ground state leaves out spin–orbit coupling, which is strong on Ru, and can change or remove the moments, and with them the order and any gap."]}, "run_times": {"this_property": ["HSE06 single point with band energies (32 atoms, 16 k-points, bands at 5 k-points, spin-polarised): 2.5 min on 16 vCPUs (AMD EPYC).", "r²SCAN single point with independent-particle optics, 2 runs (32 atoms, 80 k-points, spin-polarised): 3.0 min (1 k-point for the optics, 83 empty bands) and 36 min (148 empty bands) on 16 vCPUs (AMD EPYC).", "Together these used 11 vCPU-hours."]}}